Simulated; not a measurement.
{"formula": "ZrFe2Al5", "space_group": "Cmme", "property": "magnetic moments under pressure", "method": {"name": "r²SCAN, from cells of slightly less and more volume with the shape and atoms relaxed, at 0 K", "program": "dft", "known_error": "In our tests of r²SCAN on three strongly magnetic metals, the net moment's fall with pressure was within 12% of the measured one in two of them, but three times too small in YFe₂, and in 29 crystals whose d ln m/d ln V was 1 or more, another meta-GGA found no magnetic order in half, and typically differed by a factor of two in the rest."}, "notes": ["The remaining notes are on the crystal's structure and ground state.", "r²SCAN puts the magnetic metals Cr, Fe and Co too low in energy beside many of their compounds, so one that has been made can seem unstable, most of all where that element is among its competing phases.", "r²SCAN can give a metal moments that are too large, or that the real one lacks, and can choose the wrong order."], "caution": "Some of these results are doubtful; see the notes after them.", "structure": {"cell": {"a": 5.579, "b": 15.22, "c": 5.618}, "sites": [["Zr", "4g", 0, 0.25, 0.2453], ["Fe", "8m", 0, 0.0073, 0.2707], ["Al", "4g", 0, 0.25, 0.7487], ["Al", "8j", 0.25, 0.1031, 0], ["Al", "8k", 0.25, 0.1125, 0.5]], "relaxed_in": "r²SCAN", "starting_structure": "a calculated one from the Alexandria database"}, "values": {"log_moment_slope_with_log_volume": 1.2, "hydrostatic_bulk_modulus_GPa": 117}, "ground_state": {"method": "r²SCAN", "program": "dft", "energy_above_hull_meV_per_atom": 67, "magnetic_order": "antiferromagnetic", "kind_of_order_is_decided_in_this_method": false}, "notes_on_the_results": {"notes": ["With 2% less and more volume (steps of 0.02 in ln V), and the shape and atoms relaxed, in the same magnetic order, the pressure changes by +2.43 and −2.24 GPa, which is a bulk modulus of 117 GPa. Each 1% of volume changes a by 0.31%, b by 0.37% and c by 0.32%.", "The integral of the spin density's size, which is 0.68 μB per atom, changes by −2.47% when squeezed and by +2.34% when stretched, so d ln m/d ln V is 1.20.", "Its elastic constants didn't settle whether the structure is mechanically stable, and these results are for it with its symmetry kept.", "The remaining notes are on the crystal's structure and ground state.", "The crystal's relaxation began in space group I4/mmm with 8 atoms in the primitive cell, and didn't keep that symmetry.", "The magnetic order is undecided, since the lowest states are too close to rank with confidence.", "Against the structure on which the magnetic orders were first compared, the lowest one's relaxation shifts atoms by up to 0.12 Å."]}, "run_times": {"this_property": ["r²SCAN relaxation in a fixed cell, 8 runs (32 atoms, 240 k-points, spin-polarised): from 62 s to 4.0 min (both of those: 4 steps) on 16 vCPUs, summing to 17 min."]}}